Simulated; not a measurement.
{"formula": "ZrCo2Ga3", "space_group": "P6/mmm", "property": "optical response and colour of a metal", "method": {"name": "r²SCAN", "program": "dft", "known_error": "In our tests on 21 metals, its reflectance near 633 nm missed the measured one by 4 percentage points in the median, but by 19 to 28 in copper, TiN and AuAl₂, and in an earlier test by 38 in VN."}, "notes": ["The spectrum is that of independent particles, without local fields or spin–orbit coupling. The free electrons' damping isn't calculated, but taken as 0.1 eV. The transitions between bands are smeared by 0.1 eV, and their lifetimes, which would smooth peaks and dips, are left out.", "A reflectance is a flat surface's at normal incidence, and the colour is that of its mirror reflection in daylight. They and ε are means over polarisations. The film is free-standing and has that mean ε, and the sunlight is AM1.5G. The sphere is far smaller than the wavelength, and a value for a range is a mean over photon energy. The dip is the lowest clear local minimum from 390 to 750 nm, and its place is only rough.", "These are the figures of the magnetic order that is given, and can change much with that order. The plasma energy and colour can be far off if the moments are false. Its magnetic order, with its orbitals, has less symmetry than the structure, and so adds to any difference between polarisations. Domains, or warmth, would average that part out.", "The lowest plasmon is taken as the first energy at which ε₁ rises through zero with an ε₂ under 2, or under 5 if that zero is sharp. The strongest peak of energy loss can lie far higher. Over 8 eV ε₁ often grazes zero, so the plasmon can be many eV wide, and another zero could have counted. Its energy hasn't been tested against measurement.", "The remaining notes are on the crystal's structure and ground state.", "r²SCAN puts the magnetic metals Cr, Fe and Co too low in energy beside many of their compounds, so one that has been made can seem unstable, most of all where that element is among its competing phases."], "caution": "The crystal's structure or ground state is in some doubt; see the notes after the results.", "structure": {"cell": {"a": 5.027, "c": 3.918}, "sites": [["Zr", "1a", 0, 0, 0], ["Co", "2c", "1/3", "2/3", 0], ["Ga", "3g", 0.5, 0, 0.5]], "relaxed_in": "r²SCAN", "starting_structure": "a calculated one from the Alexandria database"}, "values": {"unscreened_plasma_energy_of_free_electrons_eV": 2.05, "least_unscreened_plasma_energy_over_polarisations_eV": 1.62, "polarisation_of_plasmon_and_onset": "along c", "lowest_plasmon_eV": 16.34, "interband_onset_eV": null, "reflectance_percent": {"450 nm": 40, "550 nm": 46, "633 nm": 50, "650 nm": 51}, "permittivity_at_633_nm": {"ε1": 1.2, "ε2": 18}, "dip_in_reflectance": {"wavelength_nm": 420, "reflectance_percent": 40}, "interband_ε2": {"0.5 eV": 65, "0.75 eV": 38, "1 eV": 30, "1.25 eV": 28, "1.5 eV": 28, "2 eV": 17, "3 eV": 12, "5 eV": 12}, "colour_CIELAB": {"L*": 74, "a*": 0, "b*": 6, "C*": 6}, "sunlight_absorbed_by_an_opaque_piece_percent": 47, "daylight_through_a_10_nm_film_percent": 29, "width_of_hyperbolic_range_eV": 0.0, "absorption_of_a_small_sphere_in_water_um2_per_um3": {"400 to 700 nm": 14, "700 to 1350 nm": 4.9}, "mean_interband_ε2_from_800_to_2500_nm": 35}, "ground_state": {"method": "r²SCAN", "program": "dft", "energy_above_hull_meV_per_atom": 76, "magnetic_order": "antiferromagnetic"}, "notes_on_the_results": {"notes": ["The free electrons' plasma energy is 2.05 eV (1.7 across c and 2.7 along c). The plasmon is given for light polarised along c, where the crystal conducts best. That polarisation's ε₁ first rises through zero at 0.16 eV, but with an ε₂ of 318 that is too damped to count as a plasmon. The lowest zero that is sharp, or has little loss, is the plasmon at 16.34 eV.", "Up to 8 eV, the mean ε₂ of the transitions between bands has local peaks of 18 at 3.4 eV and 14 at 4.4 eV. For light polarised along c, the ε₂ of the transitions between bands is already over 1 at 0.3 eV, the lowest energy that is looked at, so no onset is given. A clear window, in which it stays under 1 just above the plasmon, is looked for only where the plasmon lies under 5 eV.", "At 633 nm, by axis, ε is 2.1 + 17i across c and −0.44 + 19i along c. Depending on the polarisation, it reflects 49% across c and 53% along c, a contrast of 5 points by the unrounded values.", "The absorption of a small sphere of it in water has no strong, clear peak between 0.5 and 5 eV, but rises to 41 μm² per μm³ by 5 eV. The sphere's plasmon needs ε₁ near −3.5 and a small ε₂.", "From 0.3 eV, the lowest energy that is looked at, to 1.29 eV, ε₁ is negative for one polarisation and positive for another, and that is the widest of several such stretches. But to count as hyperbolic it has to be larger in size than ε₂ in both, and no such range is 0.05 eV wide. Within that stretch it comes nearest at 0.76 eV, where ε is 19 + 34i across c and −30 + 47i along c.", "The remaining notes are on the crystal's structure and ground state.", "DFT often gives a metal weak moments that the real one lacks, so this one's may not be real."]}, "run_times": {"this_property": ["r²SCAN single point with independent-particle optics (12 atoms, 700 k-points, 169 bands, k·p interpolation between the k-points, spin-polarised): 2.8 min on 16 vCPUs (AMD EPYC)."]}}